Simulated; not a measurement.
{"step": "Si2H6* → 2 SiH3*", "covered_by": "Si*, 16 in the cell, or 13.7 a nm²", "face": "CoSi(100)", "about": "Part of a network of reactions for the thermal atomic layer deposition of CoSi on itself. The slab was cut from the crystal at rev-vdW-DF2's lattice (a = 4.419 Å), and is 7.5 Å thick, with its lowest 50% of atoms held and Co and Si outermost. In rev-vdW-DF2 it had the lowest surface energy, by only 1 to 3%, of 29 endings of 6 low-index faces that aren't polar, each in its smallest cell, at chemical potentials midway between those of the film's equilibria with its two neighbouring solids. In rev-vdW-DF2's tests of this slab with Cl, CO and an adatom, a finer k-mesh than the energies' moved an energy of adsorption by up to 0.008 eV (0.5%), a wider cell (where the site was the same) by 0.005 eV (0.3%), and more held layers by 0.01 eV (0.7%), where the percentages are of those energies' mean size. The clean slab has no moment in rev-vdW-DF2, but r²SCAN+rVV10 has a magnetic state that is 20 meV an atom lower, which isn't used.", "method": "Plane-wave PAW DFT in our DFT code. rev-vdW-DF2 made the structures and vibrations, from starts that learned potentials proposed, and r²SCAN+rVV10, optB88-vdW and RPBE are single points on those structures. optB88-vdW is close kin to rev-vdW-DF2, so their agreement shows little. RPBE has no dispersion, so it binds large fragments too weakly, to the slab and to each other. A star marks what is adsorbed. Energies are electronic, with no zero-point energy unless they say so. PET-MAD ran with D3 dispersion. The slab is Co48Si48, with its lowest 48 atoms held, in a cell of 1.17 nm² by 27.5 Å, with a dipole correction. Its k-mesh is 2×2 shifted for structures and 3×3 for energies, which are extrapolated from a Gaussian smearing of 0.2 eV. Each energy had a search for lower electronic states. rev-vdW-DF2's also tested for a magnet, and the other methods have spin only where it found one. In a bond or a structure the slab's atoms are marked (s) and the layer's (l), and z is from the slab's highest atom under the layer alone. Atoms count as bonded within 1.22 times the sum of their covalent radii plus 0.1 Å, and hollows of different stacking aren't told apart. Wavenumbers are with the slab held still, so by the reduced mass the stretch of a bond to one of its atoms is too low, by up to about half where that atom is much the lighter. The layer is held still too, so the stretch of a heavy atom's bond to one of its light atoms can be several times too low. The layer serves as the surface. Its atoms stay near their places in the lowest arrangement found in which all touch the slab, and none of the slab's moves by over about 1.8 Å. Each energy is taken against that layer alone. Whatever the equation names is added to the whole layer. Whether such a layer would form, or last at a process's temperature, isn't tested here. Each reactant and product is at its lowest found, in a cell of its own with the whole layer. But Si2H6* was sought by landing the free molecule, so a lower form may lie behind a barrier. A path may pass through such a form, and the values still count from the given one.", "the_layer_alone_in_rev-vdW-DF2": {"copies_by_their_bonds": {"Si to 1 Co and 1 Si": 6, "Si to 2 Co and 1 Si": 3, "Si to 1 Co": 2, "Si to 2 Co and 2 Si": 2, "Si to 1 Si": 2, "Si to 2 Co and 3 Si": 1}, "contacts_of_bonding_length_between_copies": {"Si–Si": 22}}, "search": "The learned potential PET-MAD began 18 scans and 40 guesses with the bonds half made, and refined the lowest. DFT tried 3 of its lowest paths, and a lower one may exist. Moves between sites are taken to be faster than the step.", "known_errors": ["Against 15 barriers of small molecules on Ru, Rh, Ir and NiAl, derived from measurements (three are those of functionals that match molecular beams, one of them RPBE), the mean absolute error was 0.41 eV (46% of the mean size) in rev-vdW-DF2, 0.50 (55%) in r²SCAN+rVV10, 0.35 (39%) in optB88-vdW and 0.16 (18%) in RPBE. On average rev-vdW-DF2 put the 7 from the gas 0.56 eV (77%) too low, the 5 splittings on the surface 0.29 eV (31%) too low and the 3 recombinations 0.28 eV (22%) too high. In rev-vdW-DF2, 29 differences between them of over 0.2 eV (0.87 on average) were 58% off, and 86% had the right sign. So rev-vdW-DF2 missed our pass mark (0.2 eV and 25%, with differences under 50% off and 85% right in sign). RPBE met it. Trends between faces are barely tested. No measured case had a halogen, a precursor or a large ligand, or was on Mo or a silicide.", "That check is of clean faces. Among spectators only two values were checked, water's binding among O on Ru and CO's barrier to burning among O on Rh (with 0.44 of a layer, against the measured 0.5), and the mean absolute error was 0.18 eV (20% of the mean size) in rev-vdW-DF2, 0.33 (37%) in r²SCAN+rVV10, 0.18 (21%) in optB88-vdW and 0.27 (30%) in RPBE. These are too few for a pass.", "A lower arrangement may exist. A fragment that is no step's reactant has seldom had such a start.", "Of 161 random states and tops on covered faces, a search twice as long from another seed found one lower by over 0.1 eV for 29 (18%), by 1.12 eV at most, and only a higher one for 25. It found one for 1 of the 2 that had none.", "In 14 random cases with no spin in the narrower cells, VASP's r²SCAN+rVV10 gave the saddles' heights over their two ends within 0.008 eV of this program's on average (1.0% of their mean size), and 0.04 eV at worst."], "outcome": "The top is a saddle that was converged on DFT's forces, with a negative curvature along its mode. DFT relaxations from its two sides gave the structures before and after it. Those could stop at 0.05 eV/Å, so either may be a shelf and no true minimum.", "top_above_the_reactants_eV": {"covered": {"rev-vdW-DF2": 0.95, "r²SCAN+rVV10": 0.96, "optB88-vdW": 1.05, "RPBE": 1.18, "range": "0.23 eV, 22% of their mean size (0.10 eV without RPBE)"}, "clean": {"rev-vdW-DF2": 0.52, "r²SCAN+rVV10": 0.61, "optB88-vdW": 0.49, "RPBE": 0.61}}, "top_above_the_free_molecule_eV": {"covered": {"rev-vdW-DF2": 0.54, "r²SCAN+rVV10": 0.56, "optB88-vdW": 0.57, "RPBE": 1.41, "range": "0.87 eV, 113% of their mean size (0.03 eV without RPBE)", "signs": "agree"}, "clean": {"rev-vdW-DF2": -1.74, "r²SCAN+rVV10": -2.06, "optB88-vdW": -1.56, "RPBE": -0.72}}, "top_above_the_products_eV": {"covered": {"rev-vdW-DF2": 2.21, "r²SCAN+rVV10": 2.27, "optB88-vdW": 2.35, "RPBE": 2.71, "range": "0.50 eV, 21% of their mean size (0.14 eV without RPBE)"}, "clean": {"rev-vdW-DF2": 0.78, "r²SCAN+rVV10": 0.96, "optB88-vdW": 0.62, "RPBE": 0.71}}, "reaction_energy_eV": {"covered": {"rev-vdW-DF2": -1.26, "r²SCAN+rVV10": -1.31, "optB88-vdW": -1.29, "RPBE": -1.53, "range": "0.27 eV, 20% of their mean size (0.05 eV without RPBE)", "signs": "agree"}, "clean": {"rev-vdW-DF2": -0.26, "r²SCAN+rVV10": -0.35, "optB88-vdW": -0.13, "RPBE": -0.09}}, "rise_of_the_top_from_the_clean_face_eV": {"rev-vdW-DF2": 2.29, "r²SCAN+rVV10": 2.63, "optB88-vdW": 2.13, "RPBE": 2.13, "range": "0.50 eV, 22% of their mean size (0.50 eV without RPBE)", "signs": "agree"}, "rates": {"about": "By transition-state theory, at kT/h over the highest in free energy of the top and the two sides, with no tunnelling, diffusion or count of equivalent paths. Where two fragments meet, a constant is per site, and is to be multiplied by both coverages. The adsorbate's atoms vibrate harmonically on a rigid slab, with imaginary modes and those under 50 cm⁻¹ raised to that, which understates the entropy of what is loosely bound. They leave out the layer's own vibrations and the entropy of its arrangements.", "°C": [200, 300, 400], "forward": {"rev-vdW-DF2_zero_point_change_to_the_top_eV": -0.04, "rev-vdW-DF2_prefactor_over_the_top_at_300_°C_per_s": "3.1e+11", "log10_rate_constant_per_s": {"rev-vdW-DF2": [1.7, 3.4, 4.7], "r²SCAN+rVV10": [1.7, 3.4, 4.6], "optB88-vdW": [0.7, 2.6, 3.9], "RPBE": [-0.7, 1.4, 2.9], "range": [2.4, 2.0, 1.8], "range_without_RPBE": [1.0, 0.8, 0.8]}}, "backward": {"rev-vdW-DF2_zero_point_change_to_the_top_eV": -0.04, "rev-vdW-DF2_prefactor_over_the_top_at_300_°C_per_s": "6.7e+11", "log10_rate_constant_per_s": {"rev-vdW-DF2": [-11.3, -7.2, -4.4], "r²SCAN+rVV10": [-11.9, -7.8, -4.8], "optB88-vdW": [-12.7, -8.4, -5.4], "RPBE": [-16.6, -11.7, -8.2], "range": [5.3, 4.5, 3.8], "range_without_RPBE": [1.4, 1.2, 1.0]}}, "from_the_gas": {"about": "Of an ideal gas that is trapped at every collision, and then either leaves or takes this step, on 15 sites a nm².", "collisions_per_site_and_s_at_10_Pa": [10000.0, 9300.0, 8600.0], "log10_chance_per_collision": {"rev-vdW-DF2": [-9.5, -8.3, -7.5], "r²SCAN+rVV10": [-9.7, -8.5, -7.7], "optB88-vdW": [-9.7, -8.6, -7.7], "RPBE": [-18.6, -15.9, -13.9], "range": [9.1, 7.6, 6.4], "range_without_RPBE": [0.2, 0.3, 0.2]}}}, "in_rev-vdW-DF2": {"apart": {"Si2H6*": "no bond to the slab", "SiH3*": "Si to 1 Si"}, "along_the_path": {"before": {"eV_against_the_top_on_the_structures_mesh": -0.94, "parting_Si1–Si5_Å": 2.36, "bonded": "no bond to the slab"}, "top": {"eV_against_the_top_on_the_structures_mesh": 0.0, "parting_Si1–Si5_Å": 2.63, "bonded": "Si to 1 Si (×2)"}, "after": {"eV_against_the_top_on_the_structures_mesh": -0.95, "parting_Si1–Si5_Å": 3.76, "bonded": "Si to 1 Si (×2)"}}, "at_the_top": {"bonds_to_the_slab_Å": {"Si1–Si(l)": [2.48], "Si5–Si(l)": [2.81]}, "own_bonds_Å": {"Si1–H2": 1.52, "Si1–H3": 1.5, "Si1–H4": 1.5, "Si1–Si5": 2.63, "Si5–H6": 1.5, "Si5–H7": 1.5, "Si5–H8": 1.5}, "bader_charge_e": 0.0, "bader_charges_e": {"Si1": 1.92, "H2": -0.62, "H3": -0.63, "H4": -0.64, "Si5": 1.9, "H6": -0.63, "H7": -0.65, "H8": -0.65}, "work_function_eV": {"the_layer_alone": 4.54, "with_it": 4.45}, "wavenumbers_cm-1": "174i 60 71 87 135 213 240 343 371 382 449 510 744 807 858 877 908 921 1968 2077 2086 2102 2118 2130", "structure_Å": "Si1 0.00 0.00 4.00; H2 1.37 -0.07 3.36; H3 0.01 -1.06 5.07; H4 -0.11 1.38 4.59; Si5 -2.61 -0.17 4.30; H6 -2.37 0.17 5.74; H7 -3.20 -1.55 4.22; H8 -3.55 0.85 3.73; Si(l) -1.19 -0.52 1.90"}}, "notes": ["Si2H6* is bound differently on the clean face (Si to 1 Co and 1 Si (×2); H to 1 Co (×2)), so the two faces' values are of unlike states.", "Si2H6* is taken as it lands from the gas, with no full bond from its Si to the slab. A form with one may be much lower, and may be the one in which it lands on another face.", "In RPBE the reactant lies above the free molecule at this structure, so barriers and rates from that state mean little there."], "doubts": ["Some of these results are doubtful; see the notes after them."], "notes_on_the_results": {"doubts": ["In rev-vdW-DF2 1 of 3 starts of Si2H6* on the clean face didn't stay as they were. The lowest of those became SiH3SiH2* + H*, 0.05 eV above the given state, which may be short-lived.", "On PET-MAD 16 of 40 starts of Si2H6* on the clean face broke up, so it may split as it lands. Its state is only the lowest that stayed whole."]}, "run_times": ["a search for a fragment's layers with the learned potential PET-MAD (120 atoms): 4,148 s on 16 vCPUs (AMD EPYC).", "anneals by molecular dynamics, and relaxations with a learned potential, and not DFT (112 atoms): 157 s on one shared H100.", "relaxations with a learned potential, and not DFT (112 atoms): 2 s on one shared H100.", "rev-vdW-DF2 relaxation of a slab in our DFT code, 4 runs (112 atoms): 84 to 104 s each on 16 vCPUs (AMD EPYC).", "rev-vdW-DF2 single point on a slab in our DFT code, with a search for lower electronic states, 4 runs (112 to 120 atoms): 28 to 3,762 s each on 16 vCPUs (AMD EPYC, Intel Xeon).", "a search for a fragment's poses with the learned potential PET-MAD (120 atoms): 322 s on 16 vCPUs (Intel Xeon).", "a search for a step's saddles with the learned potential PET-MAD (120 atoms): 1,219 s on 16 vCPUs (Intel Xeon).", "rev-vdW-DF2 search for a saddle and its ends in our DFT code, with the learned potential PET-MAD choosing the steps (120 atoms): 3,270 s on 16 vCPUs (Intel Xeon).", "r²SCAN+rVV10 single point on a slab in our DFT code, with a search for lower electronic states, 2 runs (112 to 120 atoms): 246 to 271 s each on 16 vCPUs (Intel Xeon).", "optB88-vdW single point on a slab in our DFT code, with a search for lower electronic states, 2 runs (112 to 120 atoms): 52 to 111 s each on 16 vCPUs (AMD EPYC, Intel Xeon).", "RPBE single point on a slab in our DFT code, with a search for lower electronic states, 2 runs (112 to 120 atoms): 53 to 97 s each on 16 vCPUs (AMD EPYC).", "rev-vdW-DF2 force constants of an adsorbate by finite differences in our DFT code, 2 runs (120 atoms): 399 to 439 s each on 16 vCPUs (AMD EPYC, Intel Xeon)."]}